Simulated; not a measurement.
{"formula": "KPdPaS3", "space_group": "Cmcm", "property": "elastic stiffness", "method": {"name": "r²SCAN, from the stresses under strains of about 1% with the atoms relaxed, at 0 K", "program": "dft", "known_error": "In our tests of r²SCAN on semiconductors and insulators without moments, the bulk modulus was typically 6% from the measured one (167 crystals), and the shear modulus 4%, mostly too high (57), but no tested crystal had Pa."}, "notes": ["The constants are the independent ones, in Voigt's notation, with x along a and y in the plane of a and b.", "The first three moduli are a polycrystal's, as Hill's means of Reuss's and Voigt's bounds, and they give the sound speeds and the Debye temperature. The hydrostatic bulk modulus is a single crystal's, in the limit of zero pressure. The minimum conductivity is Cahill's estimate of what vibrations alone would carry in the same solid fully disordered, at high temperature, and isn't the crystal's.", "An elastically stable crystal can still have unstable vibrations.", "The values leave out spin–orbit coupling.", "The remaining notes are on the crystal's structure and ground state.", "Few compounds of Pa have been made, so a missing competing phase is likelier than usual.", "With spin–orbit coupling a gap in r²SCAN is usually too narrow, so it needn't be nearer the real one than the gap without."], "caution": "Some of these results are doubtful; see the notes after them.", "structure": {"cell": {"a": 4.014, "b": 13.942, "c": 10.185}, "sites": [["K", "4c", 0, 0.2563, 0.25], ["Pd", "4c", 0, 0.5377, 0.25], ["Pa", "4a", 0, 0, 0], ["S", "4c", 0, 0.9363, 0.25], ["S", "8f", 0, 0.3743, 0.5458]], "relaxed_in": "r²SCAN", "starting_structure": "a calculated one from the Alexandria database"}, "values": {"bulk_modulus_GPa": 40.6, "shear_modulus_GPa": 24.1, "young_modulus_GPa": 60.4, "poisson_ratio": 0.25, "elastically_stable": true, "elastic_constants_GPa": {"C11": 116, "C12": 22.6, "C13": 9.1, "C22": 42.8, "C23": 20.9, "C33": 141, "C44": 11.7, "C55": 28.2, "C66": 18.3}, "density_g_per_cm3": 5.51, "hydrostatic_bulk_modulus_GPa": 36.3, "bulk_modulus_bounds_GPa": [36.3, 45.0], "shear_modulus_bounds_GPa": [20.2, 28.1], "universal_anisotropy_index": 2.2, "bulk_over_shear_modulus": 1.68, "young_moduli_along_x_y_z_GPa": [104, 35.8, 131], "linear_compressibilities_along_x_y_z_per_TPa": [4.63, 19.0, 3.97], "longitudinal_sound_speed_km_per_s": 3.64, "transverse_sound_speed_km_per_s": 2.09, "mean_sound_speed_km_per_s": 2.32, "debye_temperature_K": 241, "minimum_lattice_thermal_conductivity_W_per_m_K": 0.53}, "ground_state": {"method": "r²SCAN", "program": "dft", "energy_above_hull_meV_per_atom": 0, "magnetic_order": "none"}, "notes_on_the_results": {"notes": ["The crystal is so anisotropic that its polycrystal's shear modulus, and what follows from that, is only a rough guide.", "The remaining notes are on the crystal's structure and ground state.", "At its size, the gap in r²SCAN is typically 20 to 40% too narrow, by our tests, and can be under half the real one."]}, "run_times": {"this_property": ["r²SCAN relaxation in a fixed cell for the elastic constants, 7 runs (12 atoms, 180 k-points): from 12 s (4 steps) to 51 s (5 steps) on 16 vCPUs, summing to 3.2 min."]}}